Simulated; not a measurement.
{"formula": "La2RuIrB2N2", "space_group": "P-4m2", "property": "plasma frequency and Fermi velocity", "method": {"name": "r²SCAN", "program": "The DFT code and BoltzTraP2 26.3.1", "known_error": "In our tests on 28 metals, its plasma frequencies missed the measured ones by 13% in the median and were mostly too high, most of all in the magnets Fe and FeSn, at 1.7 and 2.6 times the measured."}, "notes": ["BoltzTraP2 interpolated the bands from 440 irreducible k-points. The sums over the Fermi surface are at 300 K, without spin–orbit coupling. The plasma frequency is Drude's, unscreened. All electrons are taken to have one mean free path λ, which isn't calculated. Correlations that make electrons heavier are left out."], "structure": {"cell": {"a": 3.833, "c": 7.688}, "sites": [["La", "2g", 0, 0.5, 0.3288], ["Ru", "1a", 0, 0, 0], ["Ir", "1b", 0.5, 0.5, 0], ["B", "2g", 0, 0.5, 0.8493], ["N", "2g", 0, 0.5, 0.6564]], "relaxed_in": "r²SCAN", "starting_structure": "a calculated one from the Open Quantum Materials Database"}, "values": {"plasma_frequency_eV": 4.06, "rms_fermi_velocity_1e5_m_per_s": 5.32, "resistivity_times_mean_free_path_1e-16_ohm_m2": 16.7, "lowest_plasma_frequency_eV": 2.05, "highest_plasma_frequency_eV": 4.76, "resistivity_times_mean_free_path_along_best_axis_1e-16_ohm_m2": 12.2, "resistivity_times_mean_free_path_along_worst_axis_1e-16_ohm_m2": 62.1}, "ground_state": {"method": "r²SCAN", "program": "dft", "energy_above_hull_meV_per_atom": 8, "magnetic_order": "none"}, "notes_on_the_results": {"notes": ["The plasma frequency is 4.76 eV in the ab plane and 2.05 along c, with a root mean square of 4.06. On their own k-mesh, these sums have 0.31 states per eV and atom at the Fermi level.", "The resistivity times λ is 12.2 × 10⁻¹⁶ Ω m² in the ab plane and 62.1 along c, with a harmonic mean of 16.7."]}, "run_times": {"this_property": ["r²SCAN single point with band energies, 2 runs (8 atoms, 384 k-points): 19 s (bands at 75 k-points) and 24 s (bands at 175 k-points) on 4 vCPUs (AMD EPYC).", "r²SCAN single point with band energies, 3 runs (8 atoms, 384 k-points): from 12 s (bands at 320 k-points) to 17 s (bands at 440 k-points) on 16 vCPUs (AMD EPYC), summing to 43 s.", "BoltzTraP2, band interpolation and Boltzmann transport, 3 runs (8 atoms, 5 bands): from 5 s (75 irreducible k-points) to 6 s (440 irreducible k-points) on 4 vCPUs (AMD EPYC), summing to 16 s.", "Together these used 15 vCPU-minutes."]}}